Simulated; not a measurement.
{"formula": "Ba3Er2P4S16", "space_group": "Pbcn", "property": "the gap and the moments in a hybrid functional", "method": {"name": "a hybrid functional, starting from the crystal as relaxed in r²SCAN", "program": "dft", "settings": {"hybrid": "B3LYP"}, "run_in": "B3LYP", "as_run": ["The DFT code calculated the crystal as relaxed in r²SCAN, with no atom moved, in B3LYP, which has 20% exact exchange at every range, with parameters fitted to molecules."], "in_general": "Bands and any moments are made self-consistent in the hybrid from the ground state's magnetic order, with atoms held and without spin–orbit coupling. The less a crystal screens, the more exact exchange it needs. In our tests against 125 nonmagnetic solids' measured gaps, HSE06 was mostly nearer where PBE0 gave under 5 eV, which averaged 0.5 too wide. PBE0 was nearer above. Beyond 6.5 eV both fell short. The DFT code gives the levels and the moments, and our own scripts find the band edges among them.", "caveats": ["The 4f electrons of Er are held in the core, so these bands lack their levels, some of which may really lie inside a gap.", "Our PAW files hold the 4f electrons of Er in the core, as those of a trivalent ion, so its 4f moments and levels are left out unless a method treats that shell by name."]}, "notes": ["The DFT code calculated the crystal as relaxed in r²SCAN, with no atom moved, in B3LYP, which has 20% exact exchange at every range, with parameters fitted to molecules.", "The 4f electrons of Er are held in the core, so these bands lack their levels, some of which may really lie inside a gap."], "values": {"band_gap_by_B3LYP_in_eV": 3.81}, "structure": {"cell": {"a": 19.251, "b": 10.324, "c": 12.657}, "sites": [["Ba", "4c", 0, 0.117, 0.25], ["Ba", "8d", 0.2269, 0.2103, 0.6086], ["Er", "8d", 0.0731, 0.3721, 0.8874], ["P", "8d", 0.102, 0.495, 0.14], ["P", "8d", 0.131, 0.0643, 0.9514], ["S", "8d", 0.0159, 0.3881, 0.0984], ["S", "8d", 0.0321, 0.1217, 0.9152], ["S", "8d", 0.068, 0.3209, 0.6706], ["S", "8d", 0.1472, 0.0709, 0.1125], ["S", "8d", 0.1499, 0.1138, 0.3938], ["S", "8d", 0.1512, 0.4339, 0.2701], ["S", "8d", 0.1666, 0.4955, 0.5138], ["S", "8d", 0.191, 0.2106, 0.8854]], "relaxed_in": "r²SCAN", "starting_structure": "a measured one from the Crystallography Open Database"}, "notes_on_the_results": {"notes": ["Band gap (B3LYP): 3.81 eV, indirect, from Γ to a point near k = (0.04, 0.21, 0.22). At their nearest, the two edges' k-points lie 0.17 Å⁻¹ apart. The least direct gap is 3.82 eV, at a point near k = (0, 0, 0.17). r²SCAN's own gap is 2.75 eV, and its least direct gap is 2.77 eV. Here k is in the reciprocal axes of the conventional cell."]}, "run_times": {"this_calculation": ["B3LYP single point with band energies (100 atoms, 2 k-points, bands at 2 k-points): 58 min on 32 vCPUs (AMD EPYC)."]}}